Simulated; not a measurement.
{"fragment": "Cl", "formula": "Cl", "covered_by": "CH3*, 10 in the cell, or 6.8 a nm²", "face": "θ-CuAl₂(001)", "about": "Part of a network of reactions for the thermal atomic layer deposition of CuAl2 on itself. The slab was cut from the crystal at rev-vdW-DF2's lattice (a = 6.044, c = 4.870 Å), and is 7.1 Å thick, with its lowest 55% of atoms held and Al outermost. In rev-vdW-DF2 it had the lowest surface energy of 29 endings of 9 low-index faces that aren't polar, each in its smallest cell, at chemical potentials midway between those of the film's equilibria with its two neighbouring solids. In rev-vdW-DF2's tests of this slab with Cl, CO and an adatom, a finer k-mesh than the energies' moved an energy of adsorption by up to 0.07 eV (5.8%), a wider cell (where the site was the same) by 0.02 eV (1.8%), and more held layers by 0.10 eV (8.0%), where the percentages are of those energies' mean size. The film is taken to be this form of the crystal, though it may grow in another, or be amorphous.", "method": "Plane-wave PAW DFT in our DFT code. rev-vdW-DF2 made the structures and vibrations, from starts that learned potentials proposed, and r²SCAN+rVV10, optB88-vdW and RPBE are single points on those structures. optB88-vdW is close kin to rev-vdW-DF2, so their agreement shows little. RPBE has no dispersion, so it binds large fragments too weakly, to the slab and to each other. A star marks what is adsorbed. Energies are electronic, with no zero-point energy unless they say so. PET-MAD ran with D3 dispersion. The slab is Al64Cu24, with its lowest 48 atoms held, in a cell of 1.46 nm² by 22.5 Å, with a dipole correction. Its k-mesh is 3×3 for structures and 3×3 for energies, which are extrapolated from a Gaussian smearing of 0.2 eV. Each energy had a search for lower electronic states. rev-vdW-DF2's also tested for a magnet, and the other methods have spin only where it found one. In a bond or a structure the slab's atoms are marked (s) and the layer's (l), and z is from the slab's highest atom under the layer alone. Atoms count as bonded within 1.22 times the sum of their covalent radii plus 0.1 Å, and hollows of different stacking aren't told apart. Wavenumbers are with the slab held still, so by the reduced mass the stretch of a bond to one of its atoms is too low, by up to about half where that atom is much the lighter. The layer is held still too, so the stretch of a heavy atom's bond to one of its light atoms can be several times too low. The layer's copies are spectators, and whatever the equation names is added to them. Every structure has that same count, which stay whole on the slab but are arranged anew, and its energy is taken against the layer alone, as its own search arranged it, which needn't be the lowest way. What is added can squeeze the spectators into the rest of a small cell, which can cost more than on a wide face at this coverage. Only a metal atom that is added, bare or in a complex, may bond to spectators, and not if one of its ligands is their like. Any other bond to one counts as another species, and so as another step. Whether such a layer would form, or last at a process's temperature, isn't tested here.", "the_layer_alone_in_rev-vdW-DF2": {"copies_by_their_bonds": {"C to 1 Al": 10}, "it_rebuilds_the_face": "It moves atoms of the slab by up to about 0.9 Å."}, "known_errors": ["Against 9 binding energies of H, O and small molecules on Ru, Rh and Ir, derived from measurements, the mean absolute error was 0.33 eV (29% of the mean size) in rev-vdW-DF2, 0.49 (43%) in r²SCAN+rVV10, 0.33 (29%) in optB88-vdW and 0.29 (25%) in RPBE. In rev-vdW-DF2, all of them were too strong. RPBE's error is mostly that of NH₃ and two alkanes, which it binds too weakly or not at all. In rev-vdW-DF2, 7 differences between them of over 0.2 eV (0.61 on average) were 25% off, and 100% had the right sign. So rev-vdW-DF2 missed our pass mark (0.2 eV and 25%, with differences under 50% off and 85% right in sign). Trends between faces are barely tested. No measured case had a halogen, a precursor or a large ligand, or was on Mo or a compound.", "That check is of clean faces. Among spectators only two values were checked, water's binding among O on Ru and CO's barrier to burning among O on Rh (with 0.44 of a layer, against the measured 0.5), and the mean absolute error was 0.18 eV (20% of the mean size) in rev-vdW-DF2, 0.33 (37%) in r²SCAN+rVV10, 0.18 (21%) in optB88-vdW and 0.27 (30%) in RPBE. These are too few for a pass.", "A lower arrangement may exist. A fragment that is no step's reactant has seldom had such a start.", "Of 161 random states and tops on covered faces, a search twice as long from another seed found one lower by over 0.1 eV for 29 (18%), by 1.12 eV at most, and only a higher one for 25. It found one for 1 of the 2 that had none.", "In 14 random cases with no spin in the narrower cells, VASP's r²SCAN+rVV10 gave the saddles' heights over their two ends within 0.008 eV of this program's on average (1.0% of their mean size), and 0.04 eV at worst."], "search": "The learned potential PET-MAD relaxed 64 starts, and then 32 changes to the lowest. Some were set aside, as one of the slab's atoms left its site (1 start). Another learned potential relaxed the lowest again. DFT relaxed 5 of the proposed structures.", "reaction": "Cl(g) → Cl*", "its_energy_eV": {"covered": {"rev-vdW-DF2": -3.5, "r²SCAN+rVV10": -3.52, "optB88-vdW": -3.52, "RPBE": -2.81, "range": "0.71 eV, 21% of their mean size (0.02 eV without RPBE)", "signs": "agree"}, "clean": {"rev-vdW-DF2": -3.9, "r²SCAN+rVV10": -3.91, "optB88-vdW": -3.94, "RPBE": -3.58}}, "rise_from_the_clean_face_eV": {"rev-vdW-DF2": 0.4, "r²SCAN+rVV10": 0.39, "optB88-vdW": 0.42, "RPBE": 0.77, "range": "0.38 eV, 77% of their mean size (0.03 eV without RPBE)", "signs": "agree"}, "in_rev-vdW-DF2": {"bonded": "Cl to 1 Al", "bonded_on_the_clean_face": "Cl to 1 Al", "bonds_to_the_slab_Å": {"Cl1–Al(s)": [2.19]}, "bader_charge_e": -0.8, "work_function_eV": {"the_layer_alone": 4.59, "with_it": 4.79}, "to_the_nearest_spectators_Å": ["Cl1–H(l) 2.56", "Cl1–H(l) 2.60", "Cl1–H(l) 2.64"], "structure_Å": "Cl1 0.00 0.00 1.78; Al(s) -0.18 0.47 -0.35; H(l) -2.50 -0.38 2.17; H(l) -0.98 2.37 2.22; H(l) -1.25 -2.25 2.36"}, "notes_on_the_results": {"doubts": ["Cl*, with the layer, moves an atom of the slab by about 0.89 Å, so it doesn't simply lie on the face as that was cut."]}, "run_times": ["a search for a fragment's layers with the learned potential PET-MAD (168 atoms): 4,429 s on 16 vCPUs (AMD EPYC).", "anneals by molecular dynamics, and relaxations with a learned potential, and not DFT (128 atoms): 102 s on one shared H100.", "relaxations with a learned potential, and not DFT, 2 runs (128 to 129 atoms): 1 s each on one shared H100.", "rev-vdW-DF2 relaxation of a slab in our DFT code, 10 runs (128 to 129 atoms): 74 to 341 s each on 16 vCPUs (AMD EPYC, Intel Xeon).", "rev-vdW-DF2 single point on a slab in our DFT code, with a search for lower electronic states, 3 runs (128 to 129 atoms): 64 to 227 s each on 16 vCPUs (AMD EPYC, Intel Xeon).", "a search for a fragment's poses with the learned potential PET-MAD (89 atoms): 58 s on 16 vCPUs (AMD EPYC).", "a search for a fragment's poses among spectators with the learned potential PET-MAD (129 atoms): 411 s on 16 vCPUs (Intel Xeon).", "r²SCAN+rVV10 single point on a slab in our DFT code, with a search for lower electronic states, 2 runs (128 to 129 atoms): 112 to 443 s each on 16 vCPUs (AMD EPYC, Intel Xeon).", "optB88-vdW single point on a slab in our DFT code, with a search for lower electronic states, 2 runs (128 to 129 atoms): 48 to 55 s each on 16 vCPUs (AMD EPYC).", "RPBE single point on a slab in our DFT code, with a search for lower electronic states, 2 runs (128 to 129 atoms): 34 to 73 s each on 16 vCPUs (AMD EPYC, Intel Xeon).", "rev-vdW-DF2 force constants of an adsorbate by finite differences in our DFT code (129 atoms): 176 s on 16 vCPUs (AMD EPYC)."]}